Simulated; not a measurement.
{"formula": "TiTaV2O6", "space_group": "P1", "property": "electric field gradients and quadrupole couplings", "method": {"name": "r²SCAN+U (U = 1.4 eV on Ti and 1 eV on V)", "program": "dft", "known_error": "In our tests on 74 crystals, none a known magnet or with a U, 83 quadrupole couplings lay typically 10% from the measured ones, but small ones can be far off, and in four salts with nearly degenerate d orbitals Fe's Mössbauer splittings were mostly 1.6 to 3 times too large."}, "notes": ["The gradients are for atoms at rest. Vzz is the tensor's principal value of largest size. A coupling is the size of eQVzz/h, for the isotope's tabulated quadrupole moment Q (Stone, IAEA, INDC(NDS)-0833, 2021). A site's number counts its element's sites in the structure's order.", "Spin–orbit coupling is left out, which can move the gradients at and beside Ta. In our tests it moved some heavy elements' by next to nothing, and Bi's in Bi₂Se₃ by over half.", "The gradients are those of the magnetic state, whose order, uneven filling of the orbitals or slight distortion can give a site a gradient or an asymmetry that the structure's symmetry forbids. Where it makes a site's atoms differ, the largest is given. An NQR line leaves out the hyperfine field of that order, which would split it.", "The remaining notes are on the crystal's structure and ground state.", "In our tests on oxides, the gap in r²SCAN with a U missed measured ones by 0.5 eV on average, and was about as often too wide as too narrow.", "r²SCAN+U can choose the wrong magnetic order, or give one to a crystal that really has none.", "With a U, an order of the d orbitals can distort a crystal far more than it really does."], "caution": "The crystal's structure or ground state is in some doubt; see the notes after the results.", "structure": {"cell": {"a": 5.17, "b": 5.182, "c": 5.594, "alpha": 89.44, "beta": 62.53, "gamma": 60.09}, "sites": [["Ti", "1a", 0, 0, 0], ["Ta", "1a", 0.9937, 0.4996, 0.4954], ["V", "1a", 0.3836, 0.3073, 0.9068], ["V", "1a", 0.388, 0.8087, 0.4067], ["O", "1a", 0.1645, 0.6049, 0.699], ["O", "1a", 0.171, 0.7216, 0.2022], ["O", "1a", 0.4913, 0.122, 0.2115], ["O", "1a", 0.5226, 0.8819, 0.6952], ["O", "1a", 0.8875, 0.3962, 0.2108], ["O", "1a", 0.8929, 0.2248, 0.7027]], "relaxed_in": "r²SCAN+U (U = 1.4 eV on Ti and 1 eV on V)", "starting_structure": "a calculated one from the Alexandria database"}, "values": {"sites": {"Ti": {"Vzz_1e21_V_per_m2": 5.91, "asymmetry": 0.15, "isotope": "49Ti", "quadrupole_coupling_size_MHz": 35.3, "highest_NQR_line_MHz": 7.54}, "Ta": {"Vzz_1e21_V_per_m2": 9.31, "asymmetry": 0.28, "isotope": "181Ta", "quadrupole_coupling_size_MHz": 713, "highest_NQR_line_MHz": 152}, "V1": {"Vzz_1e21_V_per_m2": 0.7, "asymmetry": 0.73, "Vzz_axis": "at 52° to its shortest bond (to O)", "isotope": "51V", "quadrupole_coupling_size_MHz": 0.88, "highest_NQR_line_MHz": 0.178}, "V2": {"Vzz_1e21_V_per_m2": 0.53, "asymmetry": 0.06, "Vzz_axis": "at 64° to its shortest bond (to O)", "isotope": "51V", "quadrupole_coupling_size_MHz": 0.672, "highest_NQR_line_MHz": 0.144}, "O1": {"Vzz_1e21_V_per_m2": -2.53, "asymmetry": 0.71, "isotope": "17O", "quadrupole_coupling_size_MHz": 1.56, "highest_NQR_line_MHz": 0.434}, "O2": {"Vzz_1e21_V_per_m2": -2.6, "asymmetry": 0.27, "isotope": "17O", "quadrupole_coupling_size_MHz": 1.61, "highest_NQR_line_MHz": 0.477}, "O3": {"Vzz_1e21_V_per_m2": -3.14, "asymmetry": 0.23, "isotope": "17O", "quadrupole_coupling_size_MHz": 1.95, "highest_NQR_line_MHz": 0.578}, "O4": {"Vzz_1e21_V_per_m2": -2.12, "asymmetry": 0.53, "isotope": "17O", "quadrupole_coupling_size_MHz": 1.31, "highest_NQR_line_MHz": 0.375}, "O5": {"Vzz_1e21_V_per_m2": -2.28, "asymmetry": 0.11, "isotope": "17O", "quadrupole_coupling_size_MHz": 1.41, "highest_NQR_line_MHz": 0.422}, "O6": {"Vzz_1e21_V_per_m2": -2.25, "asymmetry": 0.62, "isotope": "17O", "quadrupole_coupling_size_MHz": 1.39, "highest_NQR_line_MHz": 0.393}}}, "ground_state": {"method": "r²SCAN+U", "program": "dft", "energy_above_hull_meV_per_atom": 22, "magnetic_order": "antiferromagnetic"}, "notes_on_the_results": {"notes": ["By Löwdin's projections, V1's d orbitals hold 3.55 electrons, and dxy + dx²−y² − (dxz + dyz)/2 − dz² is +0.02, with z along the axis of Vzz; V2's d orbitals hold 3.56 electrons, and dxy + dx²−y² − (dxz + dyz)/2 − dz² is −0.03, with z along the axis of Vzz. These counts move charge from anions to cations, so they compare only between sites with like neighbours, and to about 0.03 electron. A positive imbalance makes Vzz more positive, but uneven p orbitals, which aren't counted, often outweigh it.", "The remaining notes are on the crystal's structure and ground state.", "The crystal's relaxation began in space group R3 with 10 atoms in the primitive cell, and didn't keep that symmetry.", "The lowest calculated mixture of competing phases rests on the fitted energy of V, with which that metal's compounds are usually off by 0.1 eV for each of its atoms, and seldom by over 0.3. Alloys and other metal-rich compounds of V are left out in r²SCAN+U, and one of them might lower the mixture.", "The electrons with a U may settle in several states, and this is the lowest that a search found in this cell."]}, "run_times": {"this_property": ["r²SCAN+U single point with electric field gradients (20 atoms, 192 k-points, spin-polarised): 1.7 min on 16 vCPUs (AMD EPYC).", "r²SCAN+U single point (20 atoms, 192 k-points, spin-polarised): 2.3 min on 16 vCPUs (AMD EPYC).", "Together these used 64 vCPU-minutes."]}}